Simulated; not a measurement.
{"material": "amorphous SiO₂/largely crystalline HfO₂ with an oxide layer of Po", "family": "dipole layers between amorphous silica and largely crystalline hafnia", "design": {"dopant": "Po", "codopant": null, "share": 50}, "added_cations_1e14_per_cm2": {"Po": 7.26}, "method": "Learned potentials made this structure. NEP89 quenched the two films, and PET-MAD relaxed them, and then, with every mass set to 25 u, melted the middle of the stack at 5000 K, held it at 3200 K for 4.5 ps, cooled it to 1400 K in 9 ps and then to 100 K, and relaxed it. r²SCAN at 500 eV (PAW, Γ point, dipole correction) then relaxed it for up to 12 steps, towards 0.12 eV/Å. Atoms tagged 0 stayed where the potentials put them, and those tagged 2 moved as one body. The undoped stacks' and crystalline oxides' values were calculated beforehand in the DFT code, with the same PAW files. A threshold shift is the vacuum step of a blank, which is the same stack with a layer of HfO₂, less this stack's.", "check_against_measurements": "This method missed its check: for six elements, differences between mean shifts were 0.32 V off, where 0.25 was allowed and predicting no change gives 0.44. That supports a large change's direction, and not its size. The other quantities are unchecked. No measured shift was compared for Po.", "limits": "There is no silicon channel, gate metal or fixed charge, and the layer was put at the interface by hand. The potentials have no explicit long-range electrostatics. PET-MAD's energies favour large dipoles more than r²SCAN's do, so it probably exaggerates differences between layers. The slab's free faces can set its gap. The melt's height is fixed by an assumed volume for each oxide, which the added thickness mostly repeats.", "note": "This is one small glass. Its step scatters from glass to glass by 0.6 to 1.2 V, depending on the layer, so only the mean of many is a prediction. A state's shares are as the DFT code divides it among the atoms, and another division would give other shares.", "zero_of_the_shifts": "The blank only adds HfO₂ to HfO₂, which should shift nothing, yet its vacuum step lies 0.26 ± 0.05 V from that of the stack with no layer, for an unknown cause. So the zero of these shifts is unsure by about that much, and those from the blank were mostly more negative than the measured ones.", "threshold_shift_of_all_cells_V": {"mean": -0.785, "standard_error": 0.059, "cells": 126, "mean_from_the_stack_with_no_layer": -0.517}, "r2SCAN": {"vacuum_step_hafnia_less_silica_eV": -0.49, "slab_gap_eV": 1.337, "highest_filled_state_shares": {"O": 0.45, "Si": 0.01, "Hf": 0.01, "Po": 0.53}, "lowest_empty_state_shares": {"O": 0.46, "Si": 0.04, "Hf": 0.0, "Po": 0.5}, "threshold_shift_V": -1.896, "largest_force_left_eV_per_angstrom": 0.553, "dopants": {"Po": {"effective_coordination_number": 3.66, "oxygen_bond_angstrom": 2.12, "share_of_its_oxygens_on_Si": 0.69, "share_of_its_oxygens_on_Hf": 0.35}}, "Si_O_Si_bridges": 36, "oxygens_on_one_Si": 25, "O_O_bonds": 1}, "structure_from_the_learned_potentials": {"cell_angstrom": [10.5, 10.5, 30.0], "elements": "O Si Si Si O O O Si O O O Si Si O Si O Si Si Si O Si O O Si O O O Si Si O O O O O Si O O Si O O Si O O O O Si O O Si O O O O Si O Si O O O Si Si O O Si O O O O O O O O Hf O O Hf O O O O Hf O O Hf Hf O Hf O O O Hf O Hf O O O O O Hf O Hf O O O Hf O O Hf O O Hf Hf O O Hf O O O O Hf Hf O O O O Hf O Hf O O Hf O O O Hf O O O Hf O Hf O O Hf O Po O O O O Po O O O Po O Po Po O Po Po O O O Po O O O", "tags": "111000111110010001101110010110011100010110000011001010110000011100100001212122111212211222111112212121112212111121222211221111222212112222221121111111111111111111111111", "positions_angstrom": [[7.103, 8.792, 20.992], [3.274, 4.459, 12.995], [7.472, 8.122, 10.237], [1.159, 3.825, 6.171], [6.919, 7.622, 6.187], [6.469, 1.469, 6.408], [10.471, 4.232, 10.152], [4.346, 1.399, 12.687], [3.376, 0.591, 13.73], [1.842, 4.77, 17.055], [4.127, 0.678, 11.214], [8.874, 3.632, 6.497], [10.361, 4.846, 8.672], [9.092, 0.632, 13.188], [3.841, 4.795, 5.975], [1.033, 4.197, 7.758], [7.846, 0.888, 7.086], [8.163, 0.569, 10.221], [3.351, 9.982, 10.438], [4.77, 3.497, 5.576], [8.93, 6.686, 12.458], [1.731, 10.234, 10.665], [6.726, 8.358, 13.86], [8.081, 8.376, 7.071], [1.217, 0.791, 8.408], [1.668, 3.885, 12.336], [1.856, 8.238, 7.589], [2.719, 0.734, 15.259], [0.525, 10.46, 9.588], [8.982, 2.022, 6.79], [10.392, 9.069, 9.041], [7.713, 5.824, 13.099], [8.236, 1.436, 15.555], [6.712, 10.368, 18.945], [2.26, 1.358, 7.305], [3.602, 4.779, 7.574], [3.718, 9.927, 8.799], [0.203, 4.276, 11.752], [2.317, 4.683, 5.383], [7.61, 9.649, 10.788], [8.93, 7.1, 17.334], [7.567, 8.204, 8.63], [1.594, 2.268, 6.157], [10.159, 4.002, 5.545], [4.715, 6.122, 5.654], [6.066, 3.047, 6.459], [10.249, 5.718, 12.358], [7.507, 1.797, 11.049], [0.318, 7.854, 8.064], [0.245, 6.421, 8.838], [3.591, 8.526, 11.158], [8.157, 9.908, 6.53], [5.865, 1.178, 13.226], [4.162, 3.597, 8.517], [3.895, 2.941, 12.666], [4.725, 10.261, 17.244], [7.372, 3.883, 5.935], [3.384, 2.216, 8.118], [7.768, 0.681, 8.671], [3.17, 9.232, 7.422], [5.41, 7.195, 6.663], [4.194, 4.3, 9.984], [8.624, 7.229, 10.959], [9.593, 2.236, 16.129], [5.585, 6.609, 8.178], [2.811, 0.039, 6.529], [8.811, 3.579, 16.614], [9.612, 7.793, 6.944], [8.996, 4.578, 7.819], [4.389, 8.449, 6.731], [5.712, 3.369, 8.031], [6.081, 7.411, 10.741], [4.15, 0.017, 24.188], [1.944, 5.099, 20.766], [5.623, 0.018, 22.804], [3.133, 10.322, 20.484], [2.858, 8.775, 24.561], [8.143, 7.016, 22.609], [10.137, 5.965, 17.203], [7.643, 0.945, 18.535], [0.599, 5.098, 18.915], [8.146, 3.517, 22.61], [0.699, 6.926, 19.678], [4.15, 3.518, 24.191], [6.734, 5.27, 23.095], [6.81, 1.773, 20.941], [2.83, 7.088, 20.427], [5.618, 7.019, 22.801], [0.051, 1.767, 24.612], [0.051, 8.769, 24.614], [7.01, 2.658, 16.817], [9.753, 8.487, 17.505], [2.907, 3.279, 20.407], [9.463, 4.526, 19.659], [2.983, 2.167, 15.899], [2.897, 0.018, 22.603], [5.298, 8.766, 24.617], [6.794, 3.334, 18.733], [9.402, 3.517, 24.192], [4.207, 1.684, 20.754], [1.484, 5.272, 23.09], [1.693, 1.68, 20.966], [1.68, 8.867, 20.936], [4.306, 5.894, 16.64], [1.488, 1.77, 23.088], [0.366, 7.021, 22.799], [4.215, 0.166, 18.723], [6.738, 1.768, 23.097], [4.083, 3.195, 18.592], [4.241, 7.722, 14.353], [5.541, 1.702, 19.272], [8.087, 0.073, 20.484], [5.622, 3.519, 22.804], [6.917, 5.332, 20.92], [1.487, 8.77, 23.087], [0.371, 0.019, 22.798], [0.049, 5.269, 24.614], [5.296, 5.269, 24.617], [9.852, 10.036, 19.808], [3.802, 3.871, 16.663], [9.4, 7.018, 24.191], [8.148, 0.012, 22.611], [7.86, 6.71, 18.446], [1.177, 0.279, 14.901], [9.283, 1.948, 20.457], [0.338, 1.46, 19.302], [2.895, 3.52, 22.607], [9.405, 0.016, 24.19], [8.109, 5.27, 24.565], [8.111, 1.77, 24.566], [3.554, 7.649, 16.591], [2.855, 5.274, 24.56], [1.399, 3.211, 19.047], [5.215, 8.727, 17.101], [6.736, 8.768, 23.094], [2.891, 7.027, 22.605], [0.37, 3.52, 22.799], [2.859, 1.771, 24.56], [4.147, 7.02, 24.189], [5.299, 1.768, 24.617], [7.987, 3.582, 20.431], [2.559, 7.866, 18.281], [8.109, 8.767, 24.567], [0.65, 8.773, 18.937], [3.401, 10.084, 16.207], [8.395, 8.976, 14.752], [9.75, 3.085, 12.336], [1.726, 0.001, 18.922], [10.313, 1.516, 17.355], [5.67, 3.699, 15.878], [4.465, 6.469, 9.904], [0.064, 2.71, 14.868], [4.383, 5.934, 19.989], [1.829, 7.195, 15.235], [6.032, 6.288, 14.344], [2.797, 4.591, 14.587], [6.237, 7.053, 19.893], [2.646, 7.826, 13.127], [9.804, 0.695, 10.341], [0.523, 1.494, 13.236], [0.866, 5.34, 15.391], [4.93, 5.1, 13.092], [9.521, 7.917, 13.387], [2.834, 6.009, 12.216], [7.659, 2.195, 13.051], [4.203, 8.61, 20.546], [5.601, 1.104, 16.94], [8.215, 7.199, 15.842]]}, "structure_after_r2SCAN": {"cell_angstrom": [10.5, 10.5, 30.0], "elements": "O Si Si Si O O O Si O O O Si Si O Si O Si Si Si O Si O O Si O O O Si Si O O O O O Si O O Si O O Si O O O O Si O O Si O O O O Si O Si O O O Si Si O O Si O O O O O O O O Hf O O Hf O O O O Hf O O Hf Hf O Hf O O O Hf O Hf O O O O O Hf O Hf O O O Hf O O Hf O O Hf Hf O O Hf O O O O Hf Hf O O O O Hf O Hf O O Hf O O O Hf O O O Hf O Hf O O Hf O Po O O O O Po O O O Po O Po Po O Po Po O O O Po O O O", "tags": "111000111110010001101110010110011100010110000011001010110000011100100001212122111212211222111112212121112212111121222211221111222212112222221121111111111111111111111111", "positions_angstrom": [[6.942, 8.535, 20.743], [3.334, 4.232, 12.777], [7.388, 8.095, 10.229], [1.159, 3.825, 6.171], [6.919, 7.622, 6.187], [6.469, 1.469, 6.408], [10.432, 4.164, 10.106], [4.356, 1.174, 12.609], [3.412, 0.398, 13.668], [1.851, 4.635, 16.854], [4.244, 0.304, 11.226], [8.874, 3.632, 6.497], [10.361, 4.846, 8.672], [9.066, 0.541, 13.07], [3.841, 4.795, 5.975], [1.033, 4.197, 7.758], [7.846, 0.888, 7.086], [8.161, 0.536, 10.216], [3.295, 9.8, 10.388], [4.77, 3.497, 5.576], [8.762, 6.5, 12.408], [1.726, 10.272, 10.674], [6.444, 8.037, 13.782], [8.081, 8.376, 7.071], [1.217, 0.791, 8.408], [1.64, 3.882, 12.239], [1.856, 8.238, 7.589], [2.656, 0.508, 15.116], [0.531, 10.46, 9.588], [8.982, 2.022, 6.79], [10.392, 9.069, 9.041], [7.609, 5.577, 13.056], [8.132, 1.344, 15.306], [6.625, 10.182, 18.675], [2.26, 1.358, 7.305], [3.602, 4.779, 7.574], [3.718, 9.927, 8.799], [0.155, 4.2, 11.7], [2.317, 4.683, 5.383], [7.654, 9.607, 10.795], [8.817, 6.827, 17.172], [7.567, 8.204, 8.63], [1.594, 2.268, 6.157], [10.159, 4.002, 5.545], [4.715, 6.122, 5.654], [6.066, 3.047, 6.459], [10.128, 5.62, 12.272], [7.47, 1.752, 11.027], [0.318, 7.854, 8.064], [0.245, 6.421, 8.838], [3.255, 8.234, 10.765], [8.157, 9.908, 6.53], [5.88, 1.108, 13.207], [4.162, 3.597, 8.517], [3.738, 2.652, 12.416], [4.652, 10.036, 17.058], [7.372, 3.883, 5.935], [3.384, 2.216, 8.118], [7.768, 0.681, 8.671], [3.17, 9.232, 7.422], [5.41, 7.195, 6.663], [4.157, 4.207, 9.99], [8.467, 7.093, 10.926], [9.516, 2.035, 15.989], [5.585, 6.609, 8.178], [2.811, 0.039, 6.529], [8.753, 3.298, 16.647], [9.612, 7.793, 6.944], [8.996, 4.578, 7.819], [4.389, 8.449, 6.731], [5.712, 3.369, 8.031], [5.946, 7.526, 10.719], [3.973, -0.265, 23.959], [1.778, 4.826, 20.536], [5.445, -0.264, 22.574], [3.001, 10.021, 20.29], [2.68, 8.492, 24.331], [7.965, 6.734, 22.379], [9.977, 5.688, 16.957], [7.6, 0.692, 18.24], [0.429, 4.827, 18.626], [7.968, 3.235, 22.38], [0.612, 6.651, 19.357], [3.973, 3.236, 23.961], [6.557, 4.988, 22.865], [6.673, 1.474, 20.714], [2.705, 6.806, 20.216], [5.44, 6.736, 22.571], [-0.126, 1.485, 24.382], [-0.127, 8.487, 24.384], [6.926, 2.419, 16.708], [9.619, 8.233, 17.273], [2.711, 3.014, 20.188], [9.326, 4.289, 19.485], [2.866, 1.954, 15.754], [2.72, -0.264, 22.373], [5.121, 8.484, 24.387], [6.63, 3.085, 18.59], [9.225, 3.235, 23.962], [4.034, 1.43, 20.565], [1.306, 4.99, 22.86], [1.516, 1.416, 20.737], [1.512, 8.593, 20.696], [4.371, 5.64, 16.581], [1.31, 1.487, 22.858], [0.189, 6.739, 22.569], [4.142, -0.138, 18.556], [6.56, 1.486, 22.867], [3.934, 2.941, 18.418], [4.05, 7.12, 14.367], [5.367, 1.457, 19.114], [7.968, -0.207, 20.261], [5.445, 3.236, 22.574], [6.76, 5.031, 20.717], [1.309, 8.488, 22.857], [0.194, -0.263, 22.568], [-0.129, 4.987, 24.384], [5.118, 4.987, 24.387], [9.724, 9.745, 19.567], [3.707, 3.647, 16.52], [9.223, 6.736, 23.961], [7.971, -0.27, 22.381], [7.767, 6.491, 18.327], [1.12, 0.091, 14.696], [9.15, 1.661, 20.241], [0.209, 1.172, 19.084], [2.718, 3.238, 22.377], [9.228, -0.267, 23.96], [7.931, 4.988, 24.335], [7.934, 1.488, 24.336], [3.557, 7.382, 16.533], [2.678, 4.992, 24.33], [1.23, 2.937, 18.779], [5.224, 8.54, 16.862], [6.558, 8.486, 22.864], [2.713, 6.745, 22.375], [0.192, 3.238, 22.569], [2.681, 1.489, 24.33], [3.97, 6.738, 23.96], [5.121, 1.486, 24.387], [7.876, 3.304, 20.242], [2.57, 7.688, 18.214], [7.931, 8.485, 24.337], [0.561, 8.517, 18.681], [3.302, 9.852, 16.08], [8.037, 8.679, 14.688], [9.728, 3.0, 12.281], [1.621, -0.25, 18.696], [10.216, 1.165, 17.11], [5.633, 3.51, 15.73], [4.376, 6.453, 9.901], [-0.015, 2.557, 14.754], [4.262, 5.686, 19.744], [1.714, 7.214, 15.547], [5.852, 5.872, 14.336], [2.869, 4.399, 14.415], [6.132, 6.749, 19.728], [2.383, 7.349, 13.144], [9.8, 0.699, 10.324], [0.449, 1.369, 13.154], [1.01, 5.335, 15.109], [5.036, 4.587, 13.038], [9.286, 7.749, 13.37], [3.238, 5.814, 11.976], [7.639, 2.117, 13.022], [4.077, 8.347, 20.441], [5.459, 0.921, 16.757], [7.981, 6.955, 15.74]]}, "run_times": ["melt and quench of 2 cells with the learned potential PET-MAD, 64 runs (168 atoms): 2,073 to 5,626 s each on 4 vCPUs (AMD EPYC, Intel Xeon).", "r²SCAN relaxation, 128 runs (168 atoms): 518 to 2,267 s each on 16 vCPUs (AMD EPYC, Intel Xeon).", "HSE06 single point, 4 runs (168 atoms): 678 to 897 s each on 16 vCPUs (AMD EPYC)."]}